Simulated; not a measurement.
{"formula": "Cu2PdGe", "space_group": "Fmmm", "property": "plasma frequency and Fermi velocity", "method": {"name": "r²SCAN", "program": "The DFT code and BoltzTraP2 26.3.1", "known_error": "In our tests on 28 metals, its plasma frequencies missed the measured ones by 13% in the median and were mostly too high, most of all in the magnets Fe and FeSn, at 1.7 and 2.6 times the measured."}, "notes": ["BoltzTraP2 interpolated the bands from 2197 irreducible k-points. The sums over the Fermi surface are at 300 K, without spin–orbit coupling. The plasma frequency is Drude's, unscreened. All electrons are taken to have one mean free path λ, which isn't calculated. Correlations that make electrons heavier are left out."], "values": {"plasma_frequency_eV": 6.26, "rms_fermi_velocity_1e5_m_per_s": 7.83, "resistivity_times_mean_free_path_1e-16_ohm_m2": 10.1, "lowest_plasma_frequency_eV": 5.35, "highest_plasma_frequency_eV": 6.9, "resistivity_times_mean_free_path_along_best_axis_1e-16_ohm_m2": 8.75, "resistivity_times_mean_free_path_along_worst_axis_1e-16_ohm_m2": 13.7}, "structure": {"cell": {"a": 6.947, "b": 7.697, "c": 7.948}, "sites": [["Cu", "8f", 0.25, 0.25, 0.25], ["Cu", "8i", 0, 0, 0.225], ["Pd", "8g", 0.2917, 0, 0], ["Ge", "8h", 0, 0.2275, 0]], "relaxed_in": "r²SCAN", "starting_structure": "a calculated one from the Alexandria database"}, "ground_state": {"method": "r²SCAN", "program": "dft", "energy_above_hull_meV_per_atom": 86, "magnetic_order": "none"}, "notes_on_the_results": {"notes": ["The plasma frequency is 6.90 eV along b, 6.43 along c and 5.35 along a, with a root mean square of 6.26. On their own k-mesh, these sums have 0.33 states per eV and atom at the Fermi level.", "The resistivity times λ is 8.75 × 10⁻¹⁶ Ω m² along c, 9.18 along b and 13.7 along a, with a harmonic mean of 10.1."]}, "run_times": {"this_property": ["r²SCAN single point with band energies (8 atoms, 432 k-points, bands at 125 k-points): 22 s on 4 vCPUs (Intel Xeon).", "r²SCAN single point with band energies, 7 runs (8 atoms, 432 k-points): from 7 s (bands at 320 k-points) to 22 s (bands at 1,098 k-points) on 16 vCPUs, summing to 1.9 min.", "BoltzTraP2, band interpolation and Boltzmann transport, 4 runs (8 atoms, 5 bands): from 14 s (343 irreducible k-points) to 37 s (2,197 irreducible k-points) on 4 vCPUs (AMD EPYC), summing to 89 s.", "Together these used 39 vCPU-minutes."]}}